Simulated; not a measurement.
{"formula": "Y3MoO6", "space_group": "R-3", "property": "Raman spectrum", "method": {"name": "harmonic modes at Γ, from force constants by displacements in r²SCAN+U, and Raman tensors by perturbation theory in PBEsol, with Placzek's formula for a powder's areas at 532 nm and 300 K, off resonance", "program": "The DFT code, with our own scripts for the modes, their symmetries and their areas", "known_error": "In our tests on 11 magnets with a gap, ten of them with a U, half of 62 measured Raman lines were met within 1.2%, and nine in ten within 3.8%."}, "notes": ["Strongest means of largest area. Widths aren't calculated, and a narrow line may stand taller.", "At third order the DFT code takes a magnet only in a GGA without a U, whose gap is usually far too narrow, and the response may then be several times too large. So the lines' areas, the permittivity and any longitudinal frequency are unsettled, and nothing that rests on them counts as a value.", "Only a few kinds of bond are examined in naming a mode's motion, so it may also stretch others.", "The magnetic order has less symmetry than the atoms, and the modes are averaged over its domains, so any splitting that it causes is left out.", "Scattering by magnons is left out.", "The remaining notes are on the crystal's structure and ground state.", "The gap in r²SCAN+U may be too narrow, but a U on Mo or W can also open a gap in a crystal that is really a metal.", "r²SCAN+U can choose the wrong magnetic order, or give one to a crystal that really has none."], "caution": "Some of these results are doubtful; see the notes after them.", "values": {"lines_allowed_by_symmetry": 18, "strongest_line_cm-1": null, "strongest_line_percent_of_area": null, "strongest_line_efficiency_1e-9_per_cm_per_sr": null, "total_efficiency_1e-9_per_cm_per_sr": null, "lines": [{"frequency_cm-1": 144, "symmetry": "Ag", "area_percent_of_strongest": null, "kinetic_energy_and_motion": "Y 93%"}, {"frequency_cm-1": 164, "symmetry": "Eg", "area_percent_of_strongest": null, "kinetic_energy_and_motion": "Y 93%"}, {"frequency_cm-1": 178, "symmetry": "Ag", "area_percent_of_strongest": null, "kinetic_energy_and_motion": "Y 97%"}, {"frequency_cm-1": 199, "symmetry": "Eg", "area_percent_of_strongest": null, "kinetic_energy_and_motion": "Y 90%"}, {"frequency_cm-1": 244, "symmetry": "Ag", "area_percent_of_strongest": null, "kinetic_energy_and_motion": "Y 92%"}, {"frequency_cm-1": 269, "symmetry": "Eg", "area_percent_of_strongest": null, "kinetic_energy_and_motion": "Y 75%, O 25%"}, {"frequency_cm-1": 281, "symmetry": "Eg", "area_percent_of_strongest": null, "kinetic_energy_and_motion": "O 70%, Y 30%"}, {"frequency_cm-1": 303, "symmetry": "Ag", "area_percent_of_strongest": null, "kinetic_energy_and_motion": "O 96%; stretches Y–O"}, {"frequency_cm-1": 351, "symmetry": "Eg", "area_percent_of_strongest": null, "kinetic_energy_and_motion": "O 97%; stretches Y–O"}, {"frequency_cm-1": 363, "symmetry": "Ag", "area_percent_of_strongest": null, "kinetic_energy_and_motion": "O 95%; stretches Y–O"}, {"frequency_cm-1": 372, "symmetry": "Ag", "area_percent_of_strongest": null, "kinetic_energy_and_motion": "O 94%; stretches Y–O"}, {"frequency_cm-1": 382, "symmetry": "Eg", "area_percent_of_strongest": null, "kinetic_energy_and_motion": "O 96%; stretches Y–O"}, {"frequency_cm-1": 408, "symmetry": "Ag", "area_percent_of_strongest": null, "kinetic_energy_and_motion": "O 99%; stretches Y–O"}, {"frequency_cm-1": 453, "symmetry": "Eg", "area_percent_of_strongest": null, "kinetic_energy_and_motion": "O 97%; stretches Y–O"}, {"frequency_cm-1": 517, "symmetry": "Eg", "area_percent_of_strongest": null, "kinetic_energy_and_motion": "O 99%; stretches Y–O and Mo–O"}, {"frequency_cm-1": 581, "symmetry": "Eg", "area_percent_of_strongest": null, "kinetic_energy_and_motion": "O 99%; stretches Y–O and Mo–O"}, {"frequency_cm-1": 597, "symmetry": "Ag", "area_percent_of_strongest": null, "kinetic_energy_and_motion": "O 98%; stretches Mo–O and Y–O"}, {"frequency_cm-1": 634, "symmetry": "Ag", "area_percent_of_strongest": null, "kinetic_energy_and_motion": "O 99%; stretches Mo–O and Y–O"}], "optical_modes_by_where_symmetry_allows_them": {"Raman": "9Ag + 9Eg", "infrared": "10Au + 10Eu"}, "mean_electronic_permittivity_in_PBEsol": null}, "structure": {"cell": {"a": 9.478, "c": 10.968}, "sites": [["Y", "18f", 0.041, 0.2665, 0.2057], ["Mo", "3a", 0, 0, 0], ["Mo", "3b", 0, 0, 0.5], ["O", "18f", 0.0266, 0.2121, 0.4039], ["O", "18f", 0.0279, 0.1859, 0.8767]], "relaxed_in": "r²SCAN+U (U = 2.7 eV on Mo)", "starting_structure": "a calculated one from the Alexandria database"}, "ground_state": {"method": "r²SCAN+U", "program": "dft", "energy_above_hull_meV_per_atom": 0, "magnetic_order": "antiferromagnetic"}, "notes_on_the_results": {"notes": ["Those differ slightly, which adds to the error of any difference between the runs, and can by itself fail a check.", "By the unsettled areas, the line of largest area, at 634 cm⁻¹ and of symmetry Ag, has an efficiency of 779 × 10⁻⁹ per cm and steradian, and 32% of the area of all the lines. Together, they have 2444 × 10⁻⁹ per cm and steradian.", "In the vibration at 634 cm⁻¹, with the largest move of an atom taken as 0.1 Å, the first-order changes of length include 0.00 to +0.10 Å for Mo–O (2.13 to 2.17 Å long, and changing most at 2.13) and −0.09 to 0.00 Å for Y–O (2.22 to 2.33 Å long, and changing most at 2.26).", "For the three strongest lines by the unsettled areas, the sites with at least 15% of the kinetic energy are: O2 (99%) in the Ag line at 634 cm⁻¹; O2 (51%) and O1 (45%) in the Ag line at 363 cm⁻¹; O1 (98%) in the Ag line at 597 cm⁻¹. An element's sites are numbered in the structure's order.", "With a least direct gap of only 1.23 eV in PBEsol, the Raman strengths are rough, and in our test a gap of 1.2 eV gave ZnO the wrong strongest line. They grow fast as a gap narrows, so any error in the gap shows in them, and a laser of 2.33 eV that is near the real gap, or above it, gives other strengths, by resonance.", "A separate calculation of its harmonic spectrum, by frozen waves, found no imaginary mode at its own wavevectors."]}, "run_times": {"this_property": ["r²SCAN+U finite-difference Γ-point phonons with their ground state (40 atoms, 3×3×3 k-mesh, spin-polarised): 3.7 h on 16 vCPUs (AMD EPYC).", "PBEsol single point, 2 runs (40 atoms, spin-polarised): 29 s (3×3×3 k-mesh) and 48 s (4×4×4 k-mesh) on 16 vCPUs (AMD EPYC).", "PBEsol DFPT Raman tensors and χ⁽²⁾ with their ground state (40 atoms, 3×3×3 k-mesh, 4×4×4 k-mesh for the field's response in a reduced basis, spin-polarised): 88 min on 32 vCPUs (AMD EPYC).", "PBEsol single point (40 atoms, 3×3×3 k-mesh, spin-polarised): 39 s on 16 vCPUs (AMD EPYC).", "PBEsol single point with band energies, 2 runs (40 atoms, 4×4×4 k-mesh, spin-polarised): 2.2 min (bands at 92 k-points) and 2.4 min (bands at 106 k-points) on 16 vCPUs (AMD EPYC).", "Together these used 107 vCPU-hours."]}}